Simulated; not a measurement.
{"material": "amorphous SiO₂/largely crystalline HfO₂ with an oxide layer of 50% Cs and 50% Hg", "family": "dipole layers between amorphous silica and largely crystalline hafnia", "design": {"dopant": "Hg", "codopant": "Cs", "share": 50}, "added_cations_1e14_per_cm2": {"Cs": 3.63, "Hg": 3.63}, "method": "Learned potentials made this structure. NEP89 quenched the two films, and PET-MAD relaxed them, and then, with every mass set to 25 u, melted the middle of the stack at 5000 K, held it at 3200 K for 4.5 ps, cooled it to 1400 K in 9 ps and then to 100 K, and relaxed it. r²SCAN at 500 eV (PAW, Γ point, dipole correction) then relaxed it for up to 12 steps, towards 0.12 eV/Å. Atoms tagged 0 stayed where the potentials put them, and those tagged 2 moved as one body. The undoped stacks' and crystalline oxides' values were calculated beforehand in the DFT code, with the same PAW files. A threshold shift is the vacuum step of a blank, which is the same stack with a layer of HfO₂, less this stack's.", "check_against_measurements": "This method missed its check: for six elements, differences between mean shifts were 0.32 V off, where 0.25 was allowed and predicting no change gives 0.44. That supports a large change's direction, and not its size. The other quantities are unchecked. No measured shift was compared for Cs. No measured shift was compared for Hg.", "limits": "There is no silicon channel, gate metal or fixed charge, and the layer was put at the interface by hand. The potentials have no explicit long-range electrostatics. PET-MAD's energies favour large dipoles more than r²SCAN's do, so it probably exaggerates differences between layers. The slab's free faces can set its gap. The melt's height is fixed by an assumed volume for each oxide, which the added thickness mostly repeats.", "note": "This is one small glass. Its step scatters from glass to glass by 0.6 to 1.2 V, depending on the layer, so only the mean of many is a prediction. A state's shares are as the DFT code divides it among the atoms, and another division would give other shares.", "zero_of_the_shifts": "The blank only adds HfO₂ to HfO₂, which should shift nothing, yet its vacuum step lies 0.26 ± 0.05 V from that of the stack with no layer, for an unknown cause. So the zero of these shifts is unsure by about that much, and those from the blank were mostly more negative than the measured ones.", "threshold_shift_of_all_cells_V": {"mean": -1.656, "standard_error": 0.107, "cells": 99, "mean_from_the_stack_with_no_layer": -1.392}, "r2SCAN": {"vacuum_step_hafnia_less_silica_eV": -0.638, "slab_gap_eV": 2.745, "highest_filled_state_shares": {"O": 0.66, "Si": 0.02, "Hf": 0.02, "Hg": 0.29, "Cs": 0.01}, "lowest_empty_state_shares": {"O": 0.42, "Si": 0.0, "Hf": 0.08, "Hg": 0.48, "Cs": 0.02}, "threshold_shift_V": -0.388, "largest_force_left_eV_per_angstrom": 1.121, "dopants": {"Cs": {"effective_coordination_number": 5.96, "oxygen_bond_angstrom": 3.067, "share_of_its_oxygens_on_Si": 0.62, "share_of_its_oxygens_on_Hf": 0.43}, "Hg": {"effective_coordination_number": 2.23, "oxygen_bond_angstrom": 2.168, "share_of_its_oxygens_on_Si": 0.4, "share_of_its_oxygens_on_Hf": 0.6}}, "Si_O_Si_bridges": 44, "oxygens_on_one_Si": 8, "O_O_bonds": 1}, "structure_from_the_learned_potentials": {"cell_angstrom": [10.5, 10.5, 30.0], "elements": "O Si O Si O O O O O O Si O Si O O O O Si O Si O O O Si O O Si O O O O Si Si Si O O Si O Si O O O O O O O Si Si Si O Si O Si Si O Si O O O O Si O Si Si O O O O O O Si O O Hf O O O O O O O Hf O O Hf O O Hf Hf Hf Hf O O O O O Hf O O O O O Hf O Hf Hf Hf O Hf O Hf Hf O O O Hf O Hf Hf O O O O Hf O O O O O O Hf O O Hf O O Hf O O Hf Hf O O O O Hg O Hg O Cs O O Cs Hg Hg Cs O Cs", "tags": "10001100010110110101101110011001111100011100111000100111100001000000010011211212221112221112221121211221212112211211211221221222211222112112221111111111111111", "positions_angstrom": [[0.77, 3.164, 10.582], [8.499, 0.38, 6.654], [6.005, 5.307, 8.246], [9.253, 5.872, 7.189], [7.948, 2.054, 12.231], [6.999, 3.5, 10.052], [2.183, 1.842, 8.434], [8.112, 10.235, 8.097], [0.698, 2.908, 6.514], [6.249, 8.959, 9.573], [9.8, 2.844, 7.361], [6.515, 6.812, 11.458], [0.976, 1.896, 9.549], [5.594, 0.103, 7.627], [1.487, 4.319, 13.027], [0.844, 1.672, 12.811], [1.512, 9.627, 8.103], [6.914, 8.326, 10.936], [10.091, 1.973, 8.698], [9.303, 6.953, 10.083], [4.476, 4.119, 10.118], [7.318, 10.379, 5.642], [6.766, 0.944, 10.014], [4.285, 3.44, 11.591], [6.59, 9.377, 12.143], [7.854, 5.862, 6.356], [1.434, 7.113, 6.339], [1.372, 8.362, 12.582], [2.669, 8.316, 10.107], [1.994, 0.681, 6.074], [9.397, 4.352, 7.727], [1.705, 7.521, 11.175], [1.457, 0.34, 12.065], [1.411, 3.031, 12.074], [9.334, 3.45, 14.064], [2.913, 6.106, 14.524], [5.011, 2.874, 6.439], [5.503, 6.865, 6.138], [4.252, 7.87, 6.146], [8.52, 8.274, 10.634], [2.557, 6.339, 11.812], [2.926, 2.594, 11.65], [9.069, 6.907, 8.452], [4.816, 9.271, 5.43], [0.374, 7.126, 10.399], [4.145, 4.545, 12.76], [7.707, 5.885, 12.231], [2.5, 8.381, 8.495], [2.096, 2.129, 6.83], [8.59, 2.023, 6.631], [2.767, 5.401, 13.149], [5.71, 4.23, 5.858], [5.738, 3.947, 9.122], [7.854, 3.086, 13.56], [7.153, 4.427, 12.817], [6.88, 2.195, 11.025], [8.765, 5.69, 10.96], [1.685, 7.072, 7.959], [0.053, 6.23, 6.221], [9.991, 10.393, 6.348], [1.025, 9.971, 6.573], [5.436, 2.317, 11.798], [6.66, 10.376, 8.809], [6.28, 5.552, 6.645], [3.852, 8.416, 7.613], [5.303, 1.534, 5.557], [3.381, 3.003, 6.405], [5.571, 2.79, 7.983], [1.128, 8.597, 5.744], [1.224, 0.584, 10.478], [5.718, 0.02, 6.004], [2.946, 6.941, 5.654], [1.137, 2.745, 20.717], [6.412, 1.397, 16.594], [6.426, 9.316, 22.75], [6.341, 5.34, 18.819], [3.14, 8.215, 18.815], [6.424, 4.069, 22.751], [8.054, 2.67, 20.427], [8.177, 3.743, 24.562], [8.176, 8.995, 24.563], [4.674, 5.184, 23.044], [1.234, 7.954, 20.497], [1.208, 0.229, 20.9], [8.145, 9.822, 18.834], [9.925, 9.318, 22.746], [1.183, 1.301, 24.509], [8.175, 10.432, 23.036], [1.23, 4.217, 19.294], [2.855, 1.556, 20.404], [9.9, 1.673, 20.397], [9.928, 1.343, 22.555], [4.677, 1.301, 24.509], [2.922, 4.07, 22.752], [8.022, 0.199, 17.027], [10.045, 0.323, 18.943], [4.676, 10.431, 23.037], [4.646, 0.174, 20.934], [1.173, 3.741, 24.57], [9.343, 8.283, 19.315], [0.492, 9.526, 12.451], [6.425, 6.594, 22.56], [2.925, 7.847, 24.141], [8.183, 5.904, 20.859], [2.925, 2.594, 24.137], [4.58, 4.066, 19.012], [9.926, 2.597, 24.137], [2.796, 2.935, 18.805], [1.251, 9.442, 19.095], [1.171, 8.994, 24.564], [1.175, 5.182, 23.044], [10.024, 6.775, 20.376], [6.214, 0.453, 18.847], [2.928, 1.347, 22.549], [0.809, 8.988, 17.242], [2.985, 6.834, 20.366], [4.671, 3.741, 24.565], [6.337, 6.686, 20.38], [4.703, 9.418, 19.343], [9.928, 4.066, 22.75], [8.168, 1.304, 24.507], [1.247, 5.431, 20.932], [1.181, 6.554, 24.513], [1.174, 10.434, 23.036], [4.689, 7.956, 20.77], [2.93, 6.597, 22.557], [2.924, 9.322, 22.754], [9.925, 6.593, 22.56], [8.177, 6.553, 24.515], [2.972, 5.428, 18.865], [6.436, 1.563, 20.516], [6.424, 1.344, 22.551], [4.676, 8.991, 24.563], [6.426, 7.845, 24.141], [10.025, 3.124, 18.754], [8.103, 0.135, 20.799], [9.926, 7.849, 24.139], [4.696, 5.416, 20.824], [5.615, 3.002, 17.652], [6.423, 2.596, 24.134], [8.177, 5.183, 23.042], [4.676, 6.551, 24.519], [2.938, 0.177, 18.942], [4.75, 2.708, 20.474], [5.139, 0.192, 16.082], [9.764, 5.346, 14.916], [2.895, 0.046, 12.677], [0.129, 7.156, 16.494], [6.563, 8.364, 19.135], [8.561, 9.406, 14.221], [7.005, 2.433, 14.807], [8.296, 6.661, 13.485], [5.634, 5.348, 15.371], [8.22, 4.291, 18.666], [4.739, 10.036, 12.278], [3.078, 8.866, 15.357], [10.416, 5.724, 18.744], [0.197, 1.639, 16.17]]}, "structure_after_r2SCAN": {"cell_angstrom": [10.5, 10.5, 30.0], "elements": "O Si O Si O O O O O O Si O Si O O O O Si O Si O O O Si O O Si O O O O Si Si Si O O Si O Si O O O O O O O Si Si Si O Si O Si Si O Si O O O O Si O Si Si O O O O O O Si O O Hf O O O O O O O Hf O O Hf O O Hf Hf Hf Hf O O O O O Hf O O O O O Hf O Hf Hf Hf O Hf O Hf Hf O O O Hf O Hf Hf O O O O Hf O O O O O O Hf O O Hf O O Hf O O Hf Hf O O O O Hg O Hg O Cs O O Cs Hg Hg Cs O Cs", "tags": "10001100010110110101101110011001111100011100111000100111100001000000010011211212221112221112221121211221212112211211211221221222211222112112221111111111111111", "positions_angstrom": [[0.812, 3.197, 10.55], [8.499, 0.38, 6.654], [6.005, 5.307, 8.246], [9.253, 5.872, 7.189], [8.039, 2.175, 12.153], [7.027, 3.506, 9.998], [2.183, 1.842, 8.434], [8.112, 10.235, 8.097], [0.698, 2.908, 6.514], [6.208, 8.962, 9.51], [9.8, 2.844, 7.361], [6.463, 6.815, 11.267], [0.976, 1.913, 9.535], [5.594, 0.103, 7.627], [1.528, 4.315, 13.017], [0.824, 1.696, 12.76], [1.512, 9.627, 8.103], [6.882, 8.337, 10.854], [10.091, 1.973, 8.698], [9.319, 7.026, 10.065], [4.483, 4.115, 10.115], [7.318, 10.379, 5.642], [6.788, 0.934, 10.021], [4.314, 3.449, 11.594], [6.526, 9.357, 12.071], [7.854, 5.862, 6.356], [1.434, 7.113, 6.339], [1.409, 8.365, 12.597], [2.694, 8.338, 10.104], [1.994, 0.681, 6.074], [9.397, 4.352, 7.727], [1.727, 7.548, 11.173], [1.431, 0.349, 12.034], [1.442, 3.047, 12.04], [9.29, 3.802, 13.972], [2.923, 6.158, 14.484], [5.011, 2.874, 6.439], [5.503, 6.865, 6.138], [4.252, 7.87, 6.146], [8.494, 8.333, 10.584], [2.548, 6.322, 11.762], [2.959, 2.594, 11.653], [9.069, 6.907, 8.452], [4.816, 9.271, 5.43], [0.38, 7.229, 10.39], [4.166, 4.567, 12.748], [7.655, 5.987, 12.11], [2.5, 8.381, 8.495], [2.096, 2.129, 6.83], [8.59, 2.023, 6.631], [2.786, 5.42, 13.124], [5.71, 4.23, 5.858], [5.738, 3.947, 9.122], [7.883, 3.29, 13.415], [7.097, 4.538, 12.639], [6.92, 2.221, 10.987], [8.796, 5.76, 10.933], [1.685, 7.072, 7.959], [0.053, 6.23, 6.221], [9.991, 10.393, 6.348], [1.025, 9.971, 6.573], [5.482, 2.34, 11.778], [6.66, 10.376, 8.809], [6.28, 5.552, 6.645], [3.852, 8.416, 7.613], [5.303, 1.534, 5.557], [3.381, 3.003, 6.405], [5.571, 2.79, 7.983], [1.128, 8.597, 5.744], [1.198, 0.594, 10.452], [5.718, 0.02, 6.004], [2.946, 6.941, 5.654], [1.632, 3.558, 20.155], [6.685, 1.844, 16.466], [6.917, 10.166, 22.193], [6.801, 6.146, 18.251], [3.532, 9.018, 18.246], [6.914, 4.919, 22.194], [8.55, 3.527, 19.875], [8.667, 4.593, 24.005], [8.666, 9.845, 24.006], [5.164, 6.034, 22.488], [1.722, 8.756, 19.997], [1.662, 1.04, 20.356], [8.653, 10.579, 18.408], [10.415, 10.168, 22.19], [1.673, 2.151, 23.953], [8.665, 11.282, 22.48], [1.739, 5.007, 18.735], [3.338, 2.33, 19.856], [10.388, 2.495, 19.85], [10.418, 2.193, 21.999], [5.167, 2.151, 23.952], [3.413, 4.92, 22.195], [8.414, 0.851, 16.53], [10.514, 1.133, 18.388], [5.167, 11.281, 22.481], [5.088, 0.998, 20.318], [1.664, 4.591, 24.013], [9.884, 9.094, 18.882], [0.506, 9.51, 12.392], [6.916, 7.444, 22.003], [3.415, 8.697, 23.585], [8.672, 6.693, 20.3], [3.415, 3.444, 23.58], [5.067, 4.88, 18.594], [10.416, 3.447, 23.581], [3.334, 3.736, 18.279], [1.66, 10.196, 18.567], [1.661, 9.844, 24.007], [1.666, 6.032, 22.488], [10.531, 7.54, 19.868], [6.808, 1.226, 18.439], [3.418, 2.197, 21.993], [1.142, 9.586, 16.738], [3.47, 7.663, 19.806], [5.161, 4.591, 24.009], [6.83, 7.509, 19.806], [5.138, 10.25, 18.635], [10.419, 4.916, 22.194], [8.659, 2.154, 23.95], [1.74, 6.229, 20.375], [1.672, 7.404, 23.957], [1.664, 11.284, 22.48], [5.172, 8.756, 20.104], [3.42, 7.447, 22.0], [3.414, 10.172, 22.198], [10.415, 7.443, 22.003], [8.668, 7.403, 23.958], [3.479, 6.238, 18.319], [6.915, 2.461, 19.995], [6.914, 2.194, 21.994], [5.167, 9.841, 24.006], [6.917, 8.695, 23.585], [10.53, 3.925, 18.201], [8.636, 0.992, 20.301], [10.416, 8.699, 23.582], [5.19, 6.237, 20.285], [6.187, 3.632, 17.4], [6.914, 3.446, 23.578], [8.668, 6.033, 22.485], [5.166, 7.401, 23.962], [3.303, 0.983, 18.369], [5.208, 3.56, 20.063], [5.388, 0.401, 16.491], [9.788, 5.759, 14.785], [2.88, 0.091, 12.63], [0.301, 7.779, 16.074], [7.105, 9.149, 18.592], [8.594, 9.788, 14.006], [6.956, 2.632, 14.561], [8.118, 6.841, 13.358], [5.811, 5.775, 15.141], [8.713, 5.112, 18.08], [4.709, 10.088, 12.175], [3.468, 8.986, 15.23], [10.921, 6.525, 18.204], [0.743, 2.248, 15.766]]}, "run_times": ["melt and quench of 2 cells with the learned potential PET-MAD, 64 runs (158 atoms): 2,548 to 8,130 s each on 4 vCPUs (AMD EPYC, Intel Xeon).", "r²SCAN relaxation, 119 runs (158 atoms): 164 to 1,508 s each on 16 vCPUs (AMD EPYC, Intel Xeon).", "HSE06 single point, 3 runs (158 atoms): 474 to 675 s each on 16 vCPUs (AMD EPYC)."]}